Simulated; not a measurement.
{"material": "W(110) on N-ended MoN(11−20) (δ-MoN structure)", "family": "metal films on conducting carbides and nitrides", "design": {"metal": "W(110)", "substrate": "MoN(11-20):N"}, "interface": "W(110) on N-ended MoN(11−20) (δ-MoN structure)", "metal_structure": "bcc", "model": "A clean film on a clean face, at 0 K. It is strained to a common cell with at least six of its atoms to a layer, and never to a smaller one or a multiple of that, even where the two lattices match, so it usually meets the face at many different sites. The work of adhesion is the work to part them, or twice the metal's surface energy if that is less. The contact angle follows from it by the Young–Dupré equation.", "method": "r²SCAN+rVV10 with PAW at 450 eV, in the DFT code. The learned potential PET-MAD searched for the face's reconstruction and the film's placing, and DFT relaxed the lowest that it found, with the ceramic's lower half held and the film's outer layers rigid. There is no dipole correction. Each material's crystal and surface energy, and an insulator's band edges, were calculated once beforehand, and aren't among this design's timed runs.", "check_against_measurements": {"summary": "The work of adhesion was compared with published wetting, mostly read at second hand (Samsonov 1980, Xiao 1996, Nicholas 1998, Frage 2002, and others). Nearly all is of liquid drops, whose works were divided by 0.78, the median ratio of the liquids' measured tensions to the calculated surface energies. Only six pairs on these crystals were scored, too few for a verdict. Changes between Ag, Cu, Co and Ni on TiN were 0.89 J/m² off, against 1.68 for predicting none. The one change of substrate was 2.7 J/m² off, against a single doubtful angle for Co on ZrN, so the least change is supported only for a change of metal. On TiN and TiC, Ag, Cu, Co and Sn came out 0.5 to 1.2 J/m² too high. Pairs that reacted in the laboratory or were disputed were left out, though some are allowed here, such as Co on TiC. The angle was not scored, and the height is unchecked. Those six are all on the rock salt structure. Two that were found later, Cu on Mo₂C and Ag on Ti₂SnC, were missed by 0.1 and 0.2 J/m². The second was calculated to wet fully, so its value is just twice silver's surface energy. The other structures are unchecked, as are films of Sb, Bi and compounds.", "properties": {"work of adhesion": {"bar": "missed, with an error in a change of 1.30 J/m² where at most 0.45 was allowed, on 4 independent changes where 8 were needed", "least_change_taken_as_resolved": "1.5 J/m²"}}}, "warnings": ["This face's ending names its highest atoms, or an ionic crystal's highest cation, which needn't make up its whole outer plane."], "work_of_adhesion_J_per_m2": 3.75, "work_to_part_J_per_m2": 3.75, "work_to_part_before_sides_relax_J_per_m2": 5.37, "work_to_part_by_PET_MAD_J_per_m2": 2.98, "given_back_as_sides_relax_J_per_m2": {"film": 0.35, "ceramic": 1.27}, "contact_angle_degrees": 92, "metal_surface_energy_J_per_m2": 3.91, "ceramic_surface_energy_mean_of_both_faces_J_per_m2": 2.89, "first_layer_above_highest_ceramic_atom_angstrom": 1.21, "first_layer_to_nearest_ceramic_atom": {"W–Mo": {"least_angstrom": 2.76, "mean_angstrom": 2.88, "film_atoms": 8, "film_atoms_near_the_least": 8, "near_means_within_angstrom": 0.35}, "W–N": {"least_angstrom": 1.94, "mean_angstrom": 2.06, "film_atoms": 8, "film_atoms_near_the_least": 8, "near_means_within_angstrom": 0.35}}, "in_the_top_angstrom_of_a_cell_of_the_bare_face": "2 N", "area_angstrom2": 55.8, "film_principal_strains": [0.052, -0.0615], "angle_as_laid_between_film_shortest_in_plane_bond_and_face_shortest_repeat_degrees": 0.0, "k_mesh": [5, 3, 1], "crystals": ["MoN is indexed in P63mc, with a = 5.723 Å, c = 5.630 Å, as DFT relaxed it. It started from the Crystallography Open Database's entry 1532798, which PET-MAD relaxed first."], "structure_relaxed_by_PET_MAD": {"cell_angstrom": [[0.0, -5.63, 0.0], [9.913, 0.0, 0.0], [0.0, 0.0, 27.148]], "elements": ["Mo", "Mo", "N", "N", "N", "N", "Mo", "Mo", "Mo", "N", "N", "N", "Mo", "Mo", "N", "Mo", "Mo", "Mo", "N", "N", "N", "N", "Mo", "Mo", "N", "N", "N", "Mo", "Mo", "Mo", "Mo", "N", "Mo", "Mo", "N", "N", "N", "N", "Mo", "Mo", "N", "N", "Mo", "N", "Mo", "Mo", "Mo", "N", "W", "W", "W", "W", "W", "W", "W", "W", "W", "W", "W", "W", "W", "W", "W", "W", "W", "W", "W", "W", "W", "W", "W", "W", "W", "W", "W", "W", "W", "W", "W", "W"], "positions_angstrom": [[1.884, -3.68, 12.487], [7.391, -0.042, 12.429], [5.846, -1.385, 12.629], [3.962, -4.51, 12.625], [8.223, -4.32, 13.62], [2.855, -2.304, 13.537], [2.612, -0.57, 12.553], [7.4, -2.771, 12.502], [5.1, -2.791, 11.15], [3.404, -1.552, 10.984], [6.612, -4.275, 11.15], [0.846, -5.275, 13.074], [0.044, 0.054, 11.226], [9.846, -2.631, 11.129], [8.963, -1.347, 12.538], [4.848, -5.662, 11.148], [7.324, -2.812, 9.748], [2.573, -5.612, 9.798], [0.799, -1.331, 9.73], [9.142, -4.186, 9.787], [4.128, -4.164, 9.752], [5.816, -1.372, 9.706], [7.503, -5.621, 9.601], [2.41, -2.806, 9.601], [8.261, -1.539, 8.288], [1.652, -4.354, 8.288], [6.608, -4.176, 8.288], [0.136, -2.806, 8.288], [4.957, -0.02, 8.288], [4.957, -2.835, 8.288], [9.777, -5.621, 8.288], [3.305, -1.361, 8.288], [2.448, -2.816, 6.882], [7.464, -0.001, 6.88], [5.84, -1.372, 6.889], [4.072, -4.188, 6.888], [9.051, -4.133, 6.86], [0.861, -1.318, 6.861], [2.514, -5.617, 6.649], [7.398, -2.8, 6.65], [3.426, -1.473, 5.532], [1.543, -4.289, 5.5], [5.072, -2.859, 5.676], [6.487, -4.289, 5.532], [9.75, -0.094, 5.665], [0.164, -2.909, 5.664], [4.842, -0.044, 5.676], [8.369, -1.473, 5.5], [11.399, -5.197, 15.027], [11.399, -8.061, 15.053], [13.889, -7.267, 15.02], [16.341, -6.828, 14.773], [18.965, -6.118, 14.619], [13.915, -4.598, 14.668], [16.439, -9.68, 14.916], [18.912, -8.796, 15.038], [10.184, -4.213, 17.214], [10.173, -6.989, 17.203], [12.678, -6.294, 17.198], [15.166, -5.629, 17.15], [17.632, -4.974, 17.127], [12.691, -9.136, 17.161], [15.165, -8.47, 17.127], [17.631, -7.731, 17.13], [11.438, -5.276, 19.413], [11.438, -8.091, 19.413], [13.916, -7.387, 19.413], [16.394, -6.683, 19.413], [18.873, -5.979, 19.413], [13.916, -4.572, 19.413], [16.394, -9.498, 19.413], [18.873, -8.794, 19.413], [10.198, -4.22, 21.648], [10.198, -7.035, 21.648], [12.677, -6.331, 21.648], [15.155, -5.627, 21.648], [17.634, -4.924, 21.648], [12.677, -9.146, 21.648], [15.155, -8.442, 21.648], [17.634, -7.739, 21.648]]}, "structure_relaxed_by_DFT": {"cell_angstrom": [[0.0, -5.63, 0.0], [9.913, 0.0, 0.0], [0.0, 0.0, 27.148]], "elements": ["Mo", "Mo", "N", "N", "N", "N", "Mo", "Mo", "Mo", "N", "N", "N", "Mo", "Mo", "N", "Mo", "Mo", "Mo", "N", "N", "N", "N", "Mo", "Mo", "N", "N", "N", "Mo", "Mo", "Mo", "Mo", "N", "Mo", "Mo", "N", "N", "N", "N", "Mo", "Mo", "N", "N", "Mo", "N", "Mo", "Mo", "Mo", "N", "W", "W", "W", "W", "W", "W", "W", "W", "W", "W", "W", "W", "W", "W", "W", "W", "W", "W", "W", "W", "W", "W", "W", "W", "W", "W", "W", "W", "W", "W", "W", "W"], "positions_angstrom": [[1.968, -3.646, 12.456], [7.382, -0.043, 12.405], [5.877, -1.379, 12.653], [3.98, -4.498, 12.61], [8.14, -4.313, 13.668], [2.911, -2.351, 13.591], [2.628, -0.581, 12.592], [7.382, -2.774, 12.518], [5.108, -2.79, 11.136], [3.365, -1.577, 11.011], [6.609, -4.28, 11.142], [0.885, -5.205, 12.997], [0.061, 0.071, 11.223], [9.828, -2.614, 11.126], [8.969, -1.307, 12.595], [4.803, -5.657, 11.13], [7.306, -2.805, 9.744], [2.583, -5.618, 9.814], [0.787, -1.298, 9.736], [9.144, -4.162, 9.797], [4.132, -4.151, 9.756], [5.811, -1.358, 9.731], [7.503, -5.621, 9.601], [2.41, -2.806, 9.601], [8.261, -1.539, 8.288], [1.652, -4.354, 8.288], [6.608, -4.176, 8.288], [0.136, -2.806, 8.288], [4.957, -0.02, 8.288], [4.957, -2.835, 8.288], [9.777, -5.621, 8.288], [3.305, -1.361, 8.288], [2.448, -2.816, 6.882], [7.464, -0.001, 6.88], [5.84, -1.372, 6.889], [4.072, -4.188, 6.888], [9.051, -4.133, 6.86], [0.861, -1.318, 6.861], [2.514, -5.617, 6.649], [7.398, -2.8, 6.65], [3.426, -1.473, 5.532], [1.543, -4.289, 5.5], [5.072, -2.859, 5.676], [6.487, -4.289, 5.532], [9.75, -0.094, 5.665], [0.164, -2.909, 5.664], [4.842, -0.044, 5.676], [8.369, -1.473, 5.5], [11.315, -5.144, 14.95], [11.326, -7.941, 14.994], [13.843, -7.2, 15.047], [16.282, -6.766, 14.755], [18.837, -6.087, 14.661], [13.874, -4.556, 14.654], [16.372, -9.634, 14.943], [18.851, -8.753, 15.015], [10.124, -4.166, 17.157], [10.118, -6.944, 17.176], [12.613, -6.237, 17.174], [15.091, -5.559, 17.155], [17.566, -4.91, 17.12], [12.62, -9.08, 17.126], [15.093, -8.403, 17.123], [17.57, -7.681, 17.112], [11.375, -5.215, 19.391], [11.375, -8.03, 19.391], [13.853, -7.326, 19.391], [16.332, -6.622, 19.391], [18.81, -5.919, 19.391], [13.853, -4.511, 19.391], [16.332, -9.438, 19.391], [18.81, -8.734, 19.391], [10.136, -4.159, 21.626], [10.136, -6.974, 21.626], [12.614, -6.271, 21.626], [15.092, -5.567, 21.626], [17.571, -4.863, 21.626], [12.614, -9.086, 21.626], [15.092, -8.382, 21.626], [17.571, -7.678, 21.626]]}, "run_times": ["search of a film's placings with PET-MAD (80 atoms): 76 s on 16 vCPUs (Intel Xeon).", "r²SCAN+rVV10 relaxation of a slab, 5 runs (32 to 80 atoms): 70 to 484 s each on 16 vCPUs (Intel Xeon)."]}